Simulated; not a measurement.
{"formula": "Ba3In2O5Te", "space_group": "P4/mmm", "property": "lattice thermal conductivity", "of": {"temperature_K": 300}, "method": {"name": "harmonic phonons by finite displacements in r²SCAN", "program": "Our DFT code for the forces and phonopy 4.13 for the interpolation, with our own scripts for the force constants and sums", "known_error": "In our tests of r²SCAN, 11 of 136 crystals with a measured structure had an imaginary mode, and in 7 crystals whose lowest mode was at 20i to 73i cm⁻¹, VASP's lay within 9 cm⁻¹ of it."}, "notes": ["The values leave out spin–orbit coupling.", "The remaining notes are on the crystal's structure and ground state.", "The gap of an oxide of Zn, Cd, In or tetravalent Sn in r²SCAN is often half the real one.", "With spin–orbit coupling a gap in r²SCAN is usually too narrow, so it needn't be nearer the real one than the gap without."], "caution": "Some of these results are doubtful; see the notes after them.", "values": {"conductivity_W_per_m_K": null}, "structure": {"cell": {"a": 4.266, "c": 11.963}, "sites": [["Ba", "1a", 0, 0, 0], ["Ba", "2g", 0, 0, 0.3347], ["In", "2h", 0.5, 0.5, 0.1727], ["O", "1c", 0.5, 0.5, 0], ["O", "4i", 0, 0.5, 0.1942], ["Te", "1d", 0.5, 0.5, 0.5]], "relaxed_in": "r²SCAN", "starting_structure": "a calculated one, made by putting other elements into a structure from the Materials Project or the Crystallography Open Database and relaxing it with the learned potential PET-OMat"}, "ground_state": {"method": "r²SCAN", "program": "our DFT code", "energy_above_hull_meV_per_atom": 0, "magnetic_order": "none"}, "notes_on_the_results": {"notes": ["No conductivity was calculated, since the Boltzmann equation needs every phonon to be real.", "With so small a gap the electrons are smeared by 0.15 eV, as a metal's are, which can put some of them across it.", "There are imaginary modes at 2 of the 6 wavevectors that were calculated. The lowest calculated mode is 25i cm⁻¹ at M. It has 80% of its kinetic energy on O and 18% on Ba. O moves furthest. So the crystal would probably distort at 0 K, unless zero-point motion prevents it. Heat can make such a structure stable, which harmonic phonons can't show."]}, "run_times": {"this_property": ["Our DFT code, r²SCAN single point (11 atoms, 288 k-points): 22 s on 4 vCPUs (AMD EPYC).", "Our DFT code, r²SCAN single point, 45 runs: from 12 s (11 atoms, 800 k-points) to 89 s (22 atoms, 400 k-points) on 16 vCPUs, summing to 25 min.", "phonopy, phonon spectrum and thermal properties from given force constants (11 atoms): 2 s on 4 vCPUs (Intel Xeon).", "phonopy, phonon density of states from given force constants (11 atoms): 2 s on 4 vCPUs (Intel Xeon).", "Together these used 6.8 vCPU-hours."]}}